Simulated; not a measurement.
{"formula": "RbNaS", "space_group": "P4/nmm", "property": "point defect", "of": {"defect": "interstitial Rb"}, "method": {"name": "r²SCAN+rVV10 supercell at one k-point, searched from several starting structures in PBEsol, corrected for its size, and set against HSE06's band edges", "program": "VASP 6.6.1, with our DFT code for the band edges and the permittivity, and pydefect 0.10.1 for the correction"}, "notes": ["Charges from +1 to −1 were calculated, in a supercell of 48 atoms whose images lie 12.0 Å apart. There, at one mean-value k-point, away from Γ, VASP relaxed six defect structures with PBEsol, and then, with r²SCAN+rVV10, the best at each charge that the defect held. A relaxation stops, often at its first step in the second functional, once it is predicted to gain under 4 meV more in the first or 8 meV in the second, and that gain is counted. One that runs out of steps may have up to 50 meV left. The size correction (after Kumagai and Oba) uses a static permittivity of 6.9 to 7.6 by axis.", "Only its likeliest places were calculated, so a lower one may have been missed. Only the nearest neighbours are listed, so longer bonds may be left out. HSE06 often makes so wide a gap too narrow, by a few tenths of an eV or, in the widest, by over 2 eV, so levels may lie further from one edge or both than is given, and one just inside the true gap may be missed. The edges' error also passes into the formation energies of charged states, and of those with a shallow or localised carrier.", "The remaining notes are on the crystal's structure and ground state.", "The gap in r²SCAN+rVV10 is typically 20 to 30% too narrow, by our tests."], "caution": "The crystal's structure or ground state is in some doubt; see the notes after the results.", "structure": {"origin_choice": 2, "cell": {"a": 4.664, "c": 7.508}, "sites": [["Rb", "2c", 0.25, 0.25, 0.3509], ["Na", "2a", 0.75, 0.25, 0], ["S", "2c", 0.25, 0.25, 0.7943]], "relaxed_in": "r²SCAN+rVV10", "starting_structure": "a measured one from the Crystallography Open Database"}, "values": {"host_band_gap_eV": 3.46, "stable_charges": [1, 0], "transition_levels": [{"charges": "+1/0", "above_valence_band_eV": 3.39, "below_conduction_band_eV": 0.08, "kind": "shallow donor"}], "formation_energy_with_fermi_level_at_valence_band_top_eV": {"+1": -0.98, "0": 2.41}, "formation_energy_with_fermi_level_in_mid_gap_eV": 0.75, "growth_for_these_energies": {"favours_the_defect": "most", "chemical_potentials_from_elements_at_0_K_eV": {"Rb": 0.0}, "in_equilibrium_with": ["elemental Rb"]}, "opposite_growth": {"chemical_potentials_from_elements_at_0_K_eV": {"Rb": -1.76}, "in_equilibrium_with": ["solid Na₂S from the Materials Project", "solid Rb₂S₃ from the Materials Project"], "adds_to_formation_energy_eV": 1.76}}, "ground_state": {"method": "r²SCAN+rVV10", "program": "our DFT code", "energy_above_hull_meV_per_atom": 0, "magnetic_order": "none"}, "notes_on_the_results": {"notes": ["Aligned by the mean electrostatic potential, HSE06's valence-band top lies 0.41 eV below r²SCAN+rVV10's, and its conduction-band bottom 0.08 eV above r²SCAN+rVV10's, whose gap is 2.98 eV with the supercell's settings. Unless it is said below, a deep level stays put while those edges move, so its depth changes by that edge's shift.", "The level (+1/0) is shallow: no deeper state of its electron was found by a search that began in PBEsol, and a hydrogen-like model with a calculated band mass of 0.3 free-electron masses binds it by roughly 0.076 eV.", "At a charge of +1, it has 4 Rb at 3.11 Å, 4 S at 3.16 Å and 2 Na at 3.71 Å.", "With the Fermi level less than 0.98 eV above the valence-band top its energy is below zero, so it would form until it had pushed the Fermi level back.", "The remaining notes are on the crystal's structure and ground state.", "Learned potentials relaxed some other structures of this formula and put them higher, and DFT didn't calculate them, so one may still be lower."], "on_the_method": {"known_error": "This sort of defect wasn't checked systematically, but donors' levels deeper than 0.1 eV were 0.4 eV from measured ones on average, and anion vacancies' 0.6 eV; formation energies were 0.5 eV off for Schottky and Frenkel pairs, nearly all in halides, and a like calculation of neutral oxygen vacancies was 0.8 eV off."}}, "run_times": {"this_property": ["Our DFT code, r²SCAN single point, 2 runs (6 atoms): 6 s (75 k-points) and 9 s (256 k-points) on 4 vCPUs (AMD EPYC).", "Our DFT code, r²SCAN single point with band energies, 3 runs (6 atoms, 75 k-points): from 4 s (bands at 5 k-points) to 10 s (bands at 63 k-points) on 4 vCPUs (AMD EPYC), summing to 22 s.", "Our DFT code, HSE06 single point (6 atoms, 32 k-points): 8 s on 16 vCPUs (Intel Xeon).", "Our DFT code, r²SCAN single point with band energies (6 atoms, 128 k-points, bands at 4 k-points): 5 s on 4 vCPUs (Intel Xeon).", "Our DFT code, r²SCAN DFPT Γ-point phonons, permittivity and Born charges with their ground state (6 atoms, 75 k-points, further k-points of its own for the field's response): 22 s on 4 vCPUs (Intel Xeon).", "pydefect, finite-size charge corrections, 6 runs: 2 to 3 s each on 4 vCPUs (AMD EPYC), summing to 16 s.", "Its runs, timed or not, include those on the perfect crystal, and any on an element, but not those behind its hull of competing phases."]}}